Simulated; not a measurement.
{"formula": "CaB4S7", "space_group": "Pmn2_1", "property": "point defect", "of": {"defect": "interstitial H"}, "method": {"name": "DD-RSH-CAM supercell at one k-point, with the atoms held where r²SCAN left them after a search in PBEsol, and corrected for its size", "program": "VASP 6.6.1, with our DFT code for the band gap and the permittivities, and pydefect 0.10.1 for the correction", "known_error": "Hydrogen's levels were 0.13 eV from measured ones on average in eight semiconductors, though in wide gaps it came out deep where a shallow state is also seen."}, "notes": ["Charges from +1 to −1 were calculated, in a supercell of 96 atoms whose images lie 10.9 Å apart. There, at one mean-value k-point, away from Γ, VASP relaxed eleven defect structures with PBEsol, and then, with r²SCAN, the best at each charge that the defect held. A relaxation stops, often at its first step in the second functional, once it is predicted to gain under 4 meV more in the first or 8 meV in the second, and that gain is counted. One that runs out of steps may have up to 50 meV left. The size correction (after Kumagai and Oba) uses a static permittivity of 11.1 to 17.9 by axis.", "VASP then ran DD-RSH-CAM on four of the defect's structures and on the perfect cell, with the atoms held. Those are the states that were stable in r²SCAN or might become so, and the hybrid hasn't tested any other charge. The valence-band top is the perfect cell's highest level, moved by r²SCAN's step from its k-point to the true top, and the gap of 4.2 eV is DD-RSH-CAM's by our DFT code. DD-RSH-CAM's share of exact exchange falls from 100% at short range to 17% at long range, which is the inverse of the crystal's electronic permittivity, and is half way between at 0.4 Å.", "Only its likeliest places were calculated, so a lower one may have been missed. Only the nearest neighbours are listed, so longer bonds may be left out.", "The remaining notes are on the crystal's structure and ground state.", "The gap in r²SCAN is typically 20 to 30% too narrow, by our tests."], "values": {"host_band_gap_eV": 4.18, "stable_charges": [1, -1], "transition_levels": [{"charges": "+1/-1", "above_valence_band_eV": 2.06, "below_conduction_band_eV": 2.12}]}, "structure": {"cell": {"a": 13.165, "b": 5.469, "c": 5.27}, "sites": [["Ca", "2a", 0, 0.1569, 0], ["B", "4b", 0.1228, 0.6694, 0.3721], ["B", "4b", 0.2475, 0.1744, 0.389], ["S", "2a", 0, 0.8238, 0.4878], ["S", "4b", 0.1232, 0.3328, 0.4668], ["S", "4b", 0.1255, 0.7124, 1.0106], ["S", "4b", 0.2402, 0.8385, 0.5111]], "relaxed_in": "r²SCAN", "starting_structure": "a calculated one from the Alexandria database"}, "ground_state": {"method": "r²SCAN", "program": "our DFT code", "energy_above_hull_meV_per_atom": 43, "magnetic_order": "none"}, "notes_on_the_results": {"notes": ["As the Fermi level rises through the gap, the defect's charge goes from +1 to −1. (+1/−1) lies 2.06 eV above the valence-band top and 2.12 eV below the conduction-band bottom. It takes more than one electron at once (negative U), and there the charge 0 lies 1.14 eV higher.", "Counting from the valence-band top, the study from r²SCAN's energies, in HSE06's gap of 3.8 eV, has (+1/−1) at 1.81 eV. That puts (+1/−1) 1.97 eV below HSE06's conduction-band bottom.", "At a charge of +1, it has 1 S at 1.35 Å. At a charge of −1, it has 1 B at 1.17 Å, and one B atom has moved 0.9 Å towards it."]}, "run_times": {"this_property": ["Our DFT code, r²SCAN DFPT permittivity and Born charges with their ground state (24 atoms, 36 k-points, further k-points of its own for the field's response): 22 s on 16 vCPUs (AMD EPYC).", "Our DFT code, RPA@r²SCAN dielectric matrix at one q-point with its ground state (24 atoms, 2 k-points, 1,583 empty bands, 150 eV screening cutoff): 76 s on 16 vCPUs (Intel Xeon).", "Our DFT code, DD-RSH-CAM single point (24 atoms, 18 k-points): 68 s on 16 vCPUs (Intel Xeon).", "Our DFT code, DD-RSH-CAM's screened stand-in single point with band energies (24 atoms, 18 k-points, bands at 6 k-points): 3.0 min on 16 vCPUs (Intel Xeon).", "Our DFT code, r²SCAN single point (24 atoms, 36 k-points): 22 s on 4 vCPUs (Intel Xeon).", "Our DFT code, HSE06 single point with band energies (24 atoms, 18 k-points, bands at 6 k-points): 99 s on 16 vCPUs (AMD EPYC).", "Our DFT code, r²SCAN single point with band energies (24 atoms, 64 k-points, bands at 4 k-points): 52 s on 4 vCPUs (Intel Xeon).", "Our DFT code, r²SCAN DFPT Γ-point phonons, permittivity and Born charges with their ground state (24 atoms, 36 k-points, further k-points of its own for the field's response): 71 s on 16 vCPUs (AMD EPYC).", "Our DFT code, r²SCAN DFPT Γ-point phonons with their ground state (24 atoms, 100 k-points): 90 s on 16 vCPUs (AMD EPYC).", "pydefect, finite-size charge corrections, 20 runs: 2 to 9 s each on 4 vCPUs (AMD EPYC), summing to 80 s.", "Its runs, timed or not, include those on the perfect crystal, and the semilocal search for the defect's structures."]}}